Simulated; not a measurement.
{"formula": "Zr6Rh7Al16", "space_group": "Fm-3m", "property": "surface energy and work function", "of": {"face": "(1 1 1)", "terminations": ["3 Zr, with 3 Al at 0.18 Å beneath it as cut", "3 Al, with Rh4Al2 at 0.85 Å beneath it as cut"]}, "method": {"name": "r²SCAN on a slab", "program": "dft", "known_error": "In our r²SCAN tests on four faces of Fe and Ni, work functions were 0.25 to 1.0 eV too low, and Fe's mean surface energy matched measurement; other magnets' are untested."}, "notes": ["The slab was started in the crystal's magnetic order, and no other was tried at the face.", "The surface stress is rough: in our test on one face of a metal, it went from 0.8 to 1.9 N/m with the mesh and the thickness.", "The cut breaks 18.4 Al–Al (2.76 to 2.97 Å), 18.4 Zr–Al (2.87 to 3.13 Å), 10.7 Rh–Al (2.51 to 2.70 Å) and 9.2 Zr–Rh (3.16 Å) bonds per nm², for the two new faces together.", "The slab's two sides differ, so its energy and stress are their means, and any pair of numbers is in the order of the terminations.", "The slab is bare and stoichiometric. A learned potential (PET-OMat) chose its cut and starting positions, from which r²SCAN relaxed it, with its middle held. A reconstruction may have been missed, and no other thickness was tried."], "caution": "The crystal's structure or ground state is in some doubt; see the notes after the results.", "structure": {"cell": {"a": 12.273}, "sites": [["Zr", "24e", 0.3102, 0, 0], ["Rh", "4a", 0, 0, 0], ["Rh", "24d", 0, 0.25, 0.25], ["Al", "32f", 0.1195, 0.1195, 0.1195], ["Al", "32f", 0.3355, 0.3355, 0.3355]], "relaxed_in": "r²SCAN", "starting_structure": "a calculated one from the Materials Project", "slab": {"atoms": 58, "thickness_A": 14.2, "surface_cell": {"a": 8.68, "b": 8.68, "gamma": 120.0}}}, "values": {"mean_surface_energy_J_per_m2": 1.88, "work_function_eV": [3.9, 4.45], "mean_tensile_surface_stress_averaged_over_directions_N_per_m": 1.5, "outer_atoms_move_out_from_slab_middle_A": [{"Zr": -0.16}, {"Al": -0.23}]}, "ground_state": {"method": "r²SCAN", "program": "dft", "energy_above_hull_meV_per_atom": 0, "magnetic_order": "ferromagnetic", "kind_of_order_is_decided_in_this_method": false}, "notes_on_the_results": {"notes": ["The remaining notes are on the crystal's structure and ground state.", "The magnetic order is undecided, since a rougher run with opposed spins, which are slight within the atomic spheres, ended near or below parallel spins and wasn't followed up. DFT often gives a metal weak moments that the real one lacks, so this one's may not be real."]}, "run_times": {"this_property": ["The learned potential PET-OMat, first guess at the structure, which DFT may not use (29 atoms): 7 s on 4 vCPUs (AMD EPYC).", "The learned potential PET-OMat, screening and relaxations of candidate slabs, 4 runs: from 73 s (at most 96 atoms, 1 face) to 2.4 min (at most 169 atoms, 3 faces) on 16 vCPUs, summing to 6.7 min.", "r²SCAN relaxation in a fixed cell, 4 runs (spin-polarised, cell with vacuum): from 2.0 min (58 atoms, 25 k-points, 5 steps) to 9.7 min (87 atoms, 15 k-points, 6 steps) on 16 vCPUs (AMD EPYC), summing to 21 min.", "r²SCAN single point, 7 runs (spin-polarised): from 1.8 min (29 atoms, 490 k-points) to 13 min (87 atoms, 35 k-points, cell with vacuum) on 16 vCPUs (AMD EPYC), summing to 30 min.", "Together these used 15 vCPU-hours.", "These runs were for 4 cuts of its faces together."]}}